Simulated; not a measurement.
{"formula": "Ca8AsP3I4", "space_group": "R-3m", "property": "point defect", "of": {"defect": "As vacancy"}, "method": {"name": "DD-RSH-CAM supercell at one k-point, with the atoms held where r²SCAN+rVV10 left them after a search in PBEsol, and corrected for its size", "program": "VASP 6.6.1, with our DFT code for the band gap and the permittivities, and pydefect 0.10.1 for the correction", "known_error": "Seven anion vacancies' levels were 0.2 eV from measured ones on average."}, "notes": ["Charges from +3 to +1 were calculated, in a supercell of 64 atoms whose images lie 12.4 Å apart. There, at one mean-value k-point, away from Γ, VASP relaxed six defect structures with PBEsol, and then, with r²SCAN+rVV10, the best at each charge that the defect held. A relaxation stops, often at its first step in the second functional, once it is predicted to gain under 4 meV more in the first or 8 meV in the second, and that gain is counted. One that runs out of steps may have up to 50 meV left. The size correction (after Kumagai and Oba) uses a static permittivity of 9.9 to 11.7 by axis.", "The remaining notes are on the crystal's structure and ground state.", "The gap in r²SCAN+rVV10 is typically 20 to 30% too narrow, by our tests."], "caution": "Some of these results are doubtful; see the notes after them.", "values": {"host_band_gap_eV": 2.75, "stable_charges": [3, 2, 1, 0], "further_charges_may_be_stable": true, "transition_levels": [{"charges": "+3/+2", "above_valence_band_eV": 0.16, "below_conduction_band_eV": 2.58}, {"charges": "+2/+1", "above_valence_band_eV": 1.13, "below_conduction_band_eV": 1.62}, {"charges": "+1/0", "above_valence_band_eV": null, "below_conduction_band_eV": null}]}, "structure": {"cell": {"a": 8.6, "c": 22.118}, "sites": [["Ca", "6c", 0, 0, 0.2697], ["Ca", "18h", 0.1648, 0.8352, 0.6026], ["As", "3a", 0, 0, 0], ["P", "9e", 0.5, 0, 0], ["I", "3b", 0, 0, 0.5], ["I", "9d", 0.5, 0, 0.5]], "relaxed_in": "r²SCAN+rVV10", "starting_structure": "a calculated one from the Alexandria database"}, "ground_state": {"method": "r²SCAN+rVV10", "program": "our DFT code", "energy_above_hull_meV_per_atom": 1, "magnetic_order": "none"}, "notes_on_the_results": {"notes": ["VASP then ran DD-RSH-CAM on three of the defect's structures and on the perfect cell, with the atoms held. Those are the states that were stable in r²SCAN or might become so, and the hybrid hasn't tested any other charge. The valence-band top is the perfect cell's highest level, moved by r²SCAN's step from its k-point to the true top, and the gap of 2.7 eV is DD-RSH-CAM's by our DFT code. These values leave out spin–orbit coupling, which narrows the ground state's gap by 0.06 eV. DD-RSH-CAM's share of exact exchange falls from 100% at short range to 18% at long range, which is the inverse of the crystal's electronic permittivity, and is half way between at 0.4 Å.", "As the Fermi level rises through the gap, the defect's charge goes from +3 to +2, then +1, then 0. (+3/+2) lies 0.16 eV above the valence-band top and 2.58 eV below the conduction-band bottom. (+2/+1) lies 1.13 eV above the valence-band top and 1.62 eV below the conduction-band bottom. (+1/0) isn't settled: at a charge of 0, its electron might trap itself in so polar a crystal, and no distortion that would trap it was calculated. It isn't known whether the defect can turn negative.", "Counting from the valence-band top, the study from r²SCAN+rVV10's energies, in HSE06's gap of 2.3 eV, has (+2/+1) at 0.92 eV; (+1/0) not settled. That puts (+2/+1) 1.34 eV below HSE06's conduction-band bottom.", "At a charge of +3, its 6 nearest Ca (at first 2.88 Å away) move about 0.25 Å outwards. At a charge of +2, with one unpaired electron, its 6 nearest Ca (at first 2.88 Å away) move about 0.15 Å outwards. At a charge of +1, its 6 nearest Ca (at first 2.88 Å away) move by under 0.05 Å on average.", "That near the valence-band top, and at so high a charge, (+3/+2) may not lie in the gap at all, given the error of the correction for the cell's size.", "The study in r²SCAN has these doubts, which the hybrid hasn't tested. With the Fermi level at the valence-band top, I on As's site and a distant vacancy of I together cost 0.8 eV less, so there this vacancy may turn into such a pair."]}, "run_times": {"this_property": ["Our DFT code, r²SCAN DFPT permittivity and Born charges with their ground state (16 atoms, 50 k-points, further k-points of its own for the field's response): 37 s on 16 vCPUs (Intel Xeon).", "Our DFT code, RPA@r²SCAN dielectric matrix at one q-point with its ground state (16 atoms, 1 k-point, 1,970 empty bands, 150 eV screening cutoff): 48 s on 16 vCPUs (Intel Xeon).", "Our DFT code, DD-RSH-CAM single point (16 atoms, 25 k-points): 58 s on 16 vCPUs (Intel Xeon).", "Our DFT code, r²SCAN single point, 2 runs (16 atoms): 11 s (25 k-points) and 24 s (108 k-points) on 4 vCPUs (Intel Xeon).", "Our DFT code, r²SCAN single point with band energies (16 atoms, 25 k-points, bands at 35 k-points): 10 s on 16 vCPUs (Intel Xeon).", "Our DFT code, r²SCAN single point with band energies, 2 runs (16 atoms): 10 s (25 k-points, bands at 3 k-points) and 22 s (50 k-points, bands at 4 k-points) on 4 vCPUs (Intel Xeon).", "Our DFT code, HSE06 single point (16 atoms, 25 k-points): 54 s on 16 vCPUs (Intel Xeon).", "Our DFT code, r²SCAN DFPT Γ-point phonons, permittivity and Born charges with their ground state (16 atoms, 50 k-points, further k-points of its own for the field's response): 1.8 min on 16 vCPUs (Intel Xeon).", "pydefect, finite-size charge corrections, 12 runs: 2 to 3 s each on 4 vCPUs (AMD EPYC), summing to 26 s.", "Its runs, timed or not, include those on the perfect crystal, and the semilocal search for the defect's structures."]}}